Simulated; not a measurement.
{"material": "amorphous Si₈₁B₁₉ oxynitride with 6% N", "nominal_atomic_percent": {"B": 6.67, "N": 3.89, "O": 61.01, "Si": 28.43}, "how_its_cells_were_made": "The learned potential PET-MAD-S 1.6 cooled 6 melts of about 98 atoms (starting temperature 4400 to 4500 K) at 120 K/ps, with its pressure corrected to DFT's, to 45% of their starting temperature, and then to 300 K in a few ps. VASP, in r²SCAN+rVV10 without spin, then relaxed each glass's atoms and volume at 0 K. Springs kept the hot anions from pairing. So fast a quench leaves more disorder than a real glass has, and the composition may really crystallise or unmix.", "caution": "Some of these results are doubtful; see the notes after them.", "cell": "Number 3 of 6. One cell's values scatter about the glass's.", "atoms_in_the_cell": {"B": 6, "N": 4, "O": 59, "Si": 28}, "structure": {"method": "A learned potential's quench, last relaxed in r²SCAN+rVV10 by our DFT code.", "cubic_cell_side_angstrom": 11.329, "positions_angstrom": {"B": [[9.12, 7.21, 10.6], [6.22, 5.35, 2.84], [1.71, 6.58, 1.55], [0.26, 4.12, 6.87], [1.36, 1.96, 5.96], [8.13, 4.75, 1.29]], "N": [[10.2, 7.0, 0.25], [9.6, 4.4, 1.38], [5.45, 2.23, 1.44], [7.39, 5.25, 2.36]], "O": [[3.32, 10.38, 7.76], [0.11, 4.64, 8.12], [8.55, 2.35, 2.79], [10.03, 9.02, 4.34], [2.57, 10.23, 10.92], [1.86, 8.57, 8.99], [3.47, 0.19, 1.69], [7.39, 1.79, 5.22], [5.06, 5.58, 3.41], [2.25, 3.88, 9.53], [3.44, 7.48, 4.32], [0.14, 4.81, 10.73], [0.04, 9.37, 10.7], [5.88, 8.62, 10.04], [8.81, 9.86, 8.07], [7.41, 0.77, 7.8], [0.16, 2.4, 9.69], [0.01, 11.21, 3.54], [10.92, 4.68, 5.82], [6.68, 6.88, 8.18], [6.37, 9.3, 7.47], [6.92, 2.18, 10.41], [1.3, 8.96, 3.93], [7.9, 10.62, 5.74], [2.99, 6.36, 1.99], [8.89, 6.33, 9.57], [3.12, 1.59, 8.51], [1.27, 2.01, 4.6], [10.01, 1.74, 4.84], [2.49, 1.59, 11.02], [1.42, 7.74, 0.89], [0.72, 5.65, 1.76], [5.86, 10.24, 3.54], [4.46, 1.1, 3.88], [1.7, 0.75, 6.51], [9.59, 0.65, 9.37], [5.49, 0.16, 5.97], [7.45, 10.71, 10.18], [10.86, 9.19, 1.93], [8.59, 4.01, 4.91], [7.65, 8.28, 3.4], [11.15, 2.35, 2.51], [4.24, 7.91, 8.06], [1.13, 11.09, 8.92], [7.11, 4.48, 8.84], [4.82, 0.45, 10.78], [9.14, 3.25, 9.68], [4.55, 3.01, 10.26], [7.5, 4.53, 0.09], [6.78, 9.51, 1.14], [9.77, 1.79, 0.43], [3.55, 10.07, 4.79], [8.39, 8.35, 10.75], [1.09, 3.02, 6.77], [8.71, 5.58, 7.02], [8.25, 8.11, 6.02], [9.39, 6.45, 4.54], [2.23, 8.43, 6.38], [5.17, 7.96, 2.4]], "Si": [[0.64, 3.95, 9.5], [8.82, 7.96, 4.5], [7.88, 5.83, 8.38], [5.48, 1.96, 11.11], [11.28, 1.46, 3.85], [3.09, 2.55, 9.81], [2.31, 0.32, 7.94], [10.79, 5.44, 0.72], [4.84, 10.99, 4.58], [2.61, 8.76, 4.84], [3.31, 0.23, 0.06], [8.29, 11.19, 8.88], [8.62, 2.48, 4.43], [9.39, 5.22, 5.6], [11.22, 9.61, 3.44], [7.1, 9.3, 10.88], [4.12, 6.88, 3.0], [7.63, 3.61, 10.1], [2.93, 8.8, 7.79], [4.52, 1.26, 2.3], [10.01, 1.98, 10.16], [9.77, 2.74, 1.75], [6.4, 8.99, 2.63], [7.86, 9.42, 6.83], [11.24, 8.33, 0.62], [7.04, 0.58, 6.22], [1.36, 9.81, 9.9], [5.78, 8.17, 8.48]]}}, "density": {"method": "The volume that VASP's r²SCAN+rVV10 gave after the learned potential's quench.", "known_error": "It was 4% from the measured density (root mean square) in 45 oxide glasses and dense films.", "g_per_cm3": 2.11}, "thermal_conductivity": {"method": "Calculated by the harmonic theory of Allen and Feldman, in r²SCAN+rVV10 without spin, by our plane-wave PAW DFT code. That relaxed the cell's atoms again at its volume, to 0.003 eV/Å, and found its force constants by perturbation theory, at 500 eV and Γ. They were interpolated to 4×4×4 wavevectors, with the long-ranged forces of the Born charges. A mode's diffusivity sums its couplings to the others by the heat flux, and we gave that sum's delta function a Gaussian's standard deviation of 1.6 meV, which is four spacings of the lower half of the modes. The modes have Bose–Einstein statistics, and the structure is frozen at every temperature. Anharmonicity, the long free paths of sound waves, any electrons' heat and a film's interfaces are left out.", "known_error": "It usually reads low, and it failed its check on films. For about 55 bulk oxide glasses at room temperature, it gave a median 0.8 of the measured value, and 0.65 to 1.1 for eight in ten. About a quarter of those were measured as diffusivities, which we multiplied by our own heat capacities. For 19 oxide and nitride films the median was 0.8 too, but that range was 0.5 to 1.6, and it predicted the changes between one laboratory's films no better than assuming none. In–Zn and In–Ga–Zn oxides read 0.45 to 0.75, and no oxide of Hf or Zr could be checked. Other temperatures are nearly unchecked, and the cold values can be much lower still, as Si₃N₄'s was at 100 K.", "at_300_k_w_per_m_k": 0.817, "along_x_y_and_z_at_300_k_w_per_m_k": [0.776, 0.759, 0.915], "by_temperature_w_per_m_k": {"100 K": 0.405, "150 K": 0.565, "200 K": 0.675, "250 K": 0.756, "300 K": 0.817, "400 K": 0.902, "500 K": 0.956, "600 K": 0.992}}, "dielectric_response": {"method": "Perturbation theory in r²SCAN+rVV10 by our DFT code, on a shifted 2×2×2 mesh, with the ions' part from the harmonic modes at Γ. One soft mode can dominate that part in a cell.", "known_error": "These weren't themselves checked against measurements. In 356 oxide cells both constants were a median 2% above those of a method in VASP, whose static constant erred by about 25% against measured oxides. That one was 1.6 to 1.8 times too high for five of nine films with much La or Zr, and only 0.4 to 0.6 of the four highest measured constants, those of Nb₂O₅, SrTa₂O₆, LaLuO₃ and a bismuth borate.", "electronic_dielectric_constant": 2.16, "static_dielectric_constant": 3.66, "mean_born_charges_e": {"B": 2.12, "N": -1.74, "O": -1.59, "Si": 3.14}}, "notes_on_the_results": {"caution": ["In this cell, as last relaxed in r²SCAN+rVV10 by our DFT code, boron has only two neighbours within 2 Å at 1 of 6 sites. The learned potential's fast quench often leaves such atoms, which a real glass needn't have. In r²SCAN+rVV10, cells with them typically have a harmonic mode at 1,800 to 2,100 cm⁻¹, which cells without them lack."]}, "run_times": ["r²SCAN+rVV10 relaxation, perturbation theory with a field and Allen–Feldman sums in our DFT code (97 atoms): 421 s on 16 vCPUs (AMD EPYC)."]}